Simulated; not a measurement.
{"formula": "Ba5Pd2Ag", "space_group": "I4/mcm", "property": "electric field gradients and quadrupole couplings", "method": {"name": "r²SCAN", "program": "our DFT code", "known_error": "In our tests on 74 crystals, 83 quadrupole couplings of various elements lay typically 10% from the measured ones, and within 25% four times in five, though small ones can be far off."}, "notes": ["The gradients are for atoms at rest. Vzz is the tensor's principal value of largest size. A coupling is the size of eQVzz/h, for the isotope's tabulated quadrupole moment Q (Stone, IAEA, INDC(NDS)-0833, 2021). A site's number counts its element's sites in the structure's order.", "The gradient at Pd is what is left of large parts that cancel. In our repeats of gradients over 0.3 × 10²¹ V/m² that passed our other checks, our DFT code's and VASP's sizes differed by over a quarter at 3 of 36 sites of Pd and 12 of 55 of Pt."], "caution": "Some of these results are doubtful; see the notes after them.", "structure": {"cell": {"a": 8.595, "c": 16.259}, "sites": [["Ba", "4c", 0, 0, 0], ["Ba", "16l", 0.1709, 0.6709, 0.1349], ["Pd", "8h", 0.3802, 0.8802, 0], ["Ag", "4a", 0, 0, 0.25]], "relaxed_in": "r²SCAN", "starting_structure": "a calculated one from the Alexandria database"}, "values": {"sites": {"Ba1": {"Vzz_1e21_V_per_m2": 5.42, "asymmetry": 0.0, "Vzz_axis": "along c", "isotope": "137Ba", "quadrupole_coupling_size_MHz": 30.9, "highest_NQR_line_MHz": 15.5}, "Ba2": {"Vzz_1e21_V_per_m2": -3.11, "asymmetry": 0.28, "Vzz_axis": "at 26° to its shortest bond (to Pd)", "isotope": "137Ba", "quadrupole_coupling_size_MHz": 17.8, "highest_NQR_line_MHz": 9.0}, "Pd": {"Vzz_1e21_V_per_m2": -6.62, "asymmetry": 0.35, "isotope": "105Pd", "quadrupole_coupling_size_MHz": 106, "highest_NQR_line_MHz": 31.0}, "Ag": {"Vzz_1e21_V_per_m2": -5.9, "asymmetry": 0.0}}}, "ground_state": {"method": "r²SCAN", "program": "our DFT code", "energy_above_hull_meV_per_atom": 25, "magnetic_order": "none"}, "notes_on_the_results": {"notes": ["At Pd and Ag, a coarser mesh of k-points may change the gradient by up to a quarter, or by 0.04 × 10²¹ V/m² where it is small."]}, "run_times": {"this_property": ["Our DFT code, r²SCAN single point with electric field gradients (16 atoms, 392 k-points): 23 s on 16 vCPUs (AMD EPYC).", "Our DFT code, r²SCAN single point with electric field gradients (16 atoms, 147 k-points): 32 s on 4 vCPUs (Intel Xeon).", "Together these used 8.3 vCPU-minutes."]}}